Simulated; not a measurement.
{"formula": "CoIr3", "space_group": "I4/mmm", "property": "Bader charges", "method": {"name": "r²SCAN, with Bader's analysis of the density", "program": "our DFT code", "known_error": "In our tests on over 100 crystals, our DFT code's and VASP's mean charges of an element differed by 0.01 e in the median, and by about 0.3 e at most, in perchlorates, where our DFT code's match a calculation with all the electrons."}, "notes": ["Sites are numbered by element in the order of the structure's list, and are given only where an element's atoms differ by 0.05 e or more.", "A Bader charge is not an oxidation state: in a salt it's usually smaller, and in an alloy it also counts how the atoms share the space.", "Our own script averages the atoms' charges, and gives any maximum of the density on a bond between two like atoms of a non-metal or metalloid to those atoms.", "Electrons between the atoms, as in an electride, count as an atom's unless the density has a maximum there.", "The values leave out spin–orbit coupling.", "The remaining notes are on the crystal's structure and ground state.", "r²SCAN puts the magnetic metals Cr, Fe and Co too low in energy beside many of their compounds, so one that has been made can seem unstable, most of all where that element is among its competing phases.", "A non-collinear magnetic order, of which none was calculated, may be lower.", "r²SCAN can give a metal moments that are too large, or that the real one lacks, and can choose the wrong order."], "caution": "The crystal's structure or ground state is in some doubt; see the notes after the results.", "values": {"mean_charges_e": {"Co": 0.6, "Ir": -0.2}, "charges_of_unlike_sites_e": {"Ir1": -0.16, "Ir2": -0.22}, "mean_basin_volumes_Å3": {"Co": 9.3, "Ir": 15.0}}, "structure": {"cell": {"a": 3.804, "c": 7.494}, "sites": [["Co", "2a", 0, 0, 0], ["Ir", "2b", 0, 0, 0.5], ["Ir", "4d", 0, 0.5, 0.25]], "relaxed_in": "r²SCAN", "starting_structure": "a calculated one from the Alexandria database"}, "ground_state": {"method": "r²SCAN", "program": "our DFT code", "energy_above_hull_meV_per_atom": 3, "magnetic_order": "ferromagnetic"}, "notes_on_the_results": {"notes": ["The remaining notes are on the crystal's structure and ground state.", "Learned potentials relaxed some other structures of this formula and put them higher, and DFT didn't calculate them, so one may still be lower."]}, "run_times": {"this_property": ["Our DFT code, r²SCAN single point with Bader charges, with its SCF unconverged (4 atoms, 4,800 k-points, spin-polarised): 5.8 min on 4 vCPUs (AMD EPYC).", "Our DFT code, r²SCAN single point with Bader charges (4 atoms, 4,800 k-points, spin-polarised): 97 s on 16 vCPUs (AMD EPYC).", "Together these used 49 vCPU-minutes."]}}